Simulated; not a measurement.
{"formula": "FrAuCl4", "space_group": "C2/c", "property": "band gap", "method": {"name": "HSE06, without phonons or spin–orbit coupling, but for the values that name the coupling", "program": "dft", "known_error": "In our one test on a compound with trivalent Cu, Ag or Au, the mixed-valent AgO, HSE06's gap was a few tenths of an eV narrower than the measured one, though it often overstates other metals' gaps between d levels."}, "notes": ["If this gap lies between the filled and the empty d levels of Au, excitations within that shell can absorb light far below it.", "The change that spin–orbit coupling makes to the gap is from HSE06 made self-consistent with it.", "Coordinates of k are in the reciprocal axes of the conventional cell.", "The remaining notes are on the crystal's structure and ground state.", "Nearly all the compounds of Fr from which the hull is built are copies of like elements' compounds, so a missing competing phase is likelier than usual."], "caution": "The crystal's structure or ground state is in some doubt; see the notes after the results.", "values": {"band_gap_eV": 3.03, "gap_type": "indirect", "valence_top_at": "zone-boundary point k = (1, 0, 0)", "conduction_bottom_at": "zone-boundary point k = (0.5, 0.5, 0)", "least_direct_gap_eV": 3.11, "least_direct_gap_at": "zone-boundary point k = (0.5, 0.5, −0.5)", "band_gap_with_spin_orbit_eV": 2.98, "least_direct_gap_with_spin_orbit_eV": 3.09}, "structure": {"cell": {"a": 13.452, "b": 6.272, "c": 9.427, "beta": 110.29}, "sites": [["Fr", "4e", 0, 0.1601, 0.25], ["Au", "4c", 0.25, 0.25, 0], ["Cl", "8f", 0.0764, 0.3452, 0.9461], ["Cl", "8f", 0.2237, 0.0441, 0.6301]], "relaxed_in": "r²SCAN+rVV10", "starting_structure": "a guess, made by putting other elements into another crystal's structure, with its cell estimated from like compounds, by learned potentials and a fit to DFT's volumes"}, "ground_state": {"method": "r²SCAN+rVV10", "program": "dft", "energy_above_hull_meV_per_atom": 0, "band_gap_eV": 2.0, "band_gap_with_spin_orbit_eV": 1.94, "magnetic_order": "none"}, "notes_on_the_results": {"notes": ["In hindsight, the test on AgO probably shows no error of HSE06's.", "The remaining notes are on the crystal's structure and ground state.", "The crystal's relaxation moved far from the starting structure."]}, "run_times": {"this_property": ["HSE06 single point with band energies (12 atoms, 30 k-points, bands at 5 k-points): 11 s on 32 vCPUs (AMD EPYC).", "HSE06 single point with band energies (12 atoms, 15 k-points, bands at 3 k-points): 9 s on 16 vCPUs (AMD EPYC).", "HSE06+SOC single point with band energies (12 atoms, 15 k-points, bands at 3 k-points): 4.5 min on 32 vCPUs (AMD EPYC).", "Together these used 2.5 vCPU-hours."]}}